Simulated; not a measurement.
{"formula": "Sn(SCN)F", "space_group": "Pnma", "property": "shifts of the vibrations at Γ with pressure", "method": {"name": "harmonic modes at Γ, from force constants by displacements in r²SCAN+rVV10, in cells with 2% less and more volume, with the shape and atoms relaxed", "program": "The DFT code, with our own scripts for the modes and their slopes", "known_error": "In our tests on 14 insulators without moments, half of 62 measured slopes, all under 10 cm⁻¹ per GPa, were met within 0.4, and nine in ten within 1.1."}, "notes": ["A Grüneisen parameter is −d ln ν/d ln V, and a slope is that times the frequency over the bulk modulus, both at zero pressure and 0 K.", "Under 50 cm⁻¹ neither a Grüneisen parameter nor a slope counts as a value, since a small error in the forces can change them much.", "In our tests, two codes' Grüneisen parameters differed by up to 0.15 for lines above 170 cm⁻¹, and mostly by up to 0.4 for those from 90 to 150, and none under 90 was compared. For a line near 90 cm⁻¹ that pressure softens fast, they were −5.9 and −4.4.", "Polar modes are taken at their transverse frequencies.", "The values leave out spin–orbit coupling.", "The remaining notes are on the crystal's structure and ground state.", "The gap in r²SCAN+rVV10 is typically 20 to 30% too narrow, by our tests."], "structure": {"cell": {"a": 7.601, "b": 4.292, "c": 11.903}, "sites": [["Sn", "4c", 0.1329, 0.25, 0.1013], ["C", "4c", 0.4314, 0.25, 0.8929], ["N", "4c", 0.3145, 0.25, 0.9575], ["S", "4c", 0.0862, 0.25, 0.7002], ["F", "4c", 0.4215, 0.25, 0.5272]], "relaxed_in": "r²SCAN+rVV10", "starting_structure": "a calculated one from the Materials Project"}, "values": {"highest_mode_slope_cm-1_per_GPa": 6.5, "highest_mode_gruneisen_parameter": 0.05, "least_gruneisen_parameter_of_modes_from_50_cm-1": -0.3, "modes": [{"frequency_cm-1": 24, "symmetry": "Au", "allowed_in": "neither Raman nor infrared", "gruneisen_parameter": null, "slope_cm-1_per_GPa": null, "kinetic_energy_and_motion": "Sn 95%"}, {"frequency_cm-1": 39, "symmetry": "B1u", "allowed_in": "infrared", "gruneisen_parameter": null, "slope_cm-1_per_GPa": null, "kinetic_energy_and_motion": "Sn 72%"}, {"frequency_cm-1": 40, "symmetry": "B1g", "allowed_in": "Raman", "gruneisen_parameter": null, "slope_cm-1_per_GPa": null, "kinetic_energy_and_motion": "Sn 95%"}, {"frequency_cm-1": 43, "symmetry": "B2u", "allowed_in": "infrared", "gruneisen_parameter": null, "slope_cm-1_per_GPa": null, "kinetic_energy_and_motion": "Sn 38%, S 30%, F 20%; stretches Sn–F"}, {"frequency_cm-1": 44, "symmetry": "B3g", "allowed_in": "Raman", "gruneisen_parameter": null, "slope_cm-1_per_GPa": null, "kinetic_energy_and_motion": "Sn 96%"}, {"frequency_cm-1": 45, "symmetry": "B3u", "allowed_in": "infrared", "gruneisen_parameter": null, "slope_cm-1_per_GPa": null, "kinetic_energy_and_motion": "Sn 71%"}, {"frequency_cm-1": 70, "symmetry": "Au", "allowed_in": "neither Raman nor infrared", "gruneisen_parameter": 3.1, "slope_cm-1_per_GPa": 13.5, "kinetic_energy_and_motion": "F 32%, S 28%, N 21%; shifts SCN groups"}, {"frequency_cm-1": 72, "symmetry": "Ag", "allowed_in": "Raman", "gruneisen_parameter": 1.1, "slope_cm-1_per_GPa": 4.7, "kinetic_energy_and_motion": "Sn 62%, S 19%"}, {"frequency_cm-1": 75, "symmetry": "B2g", "allowed_in": "Raman", "gruneisen_parameter": 0.9, "slope_cm-1_per_GPa": 4.2, "kinetic_energy_and_motion": "Sn 56%, N 19%"}, {"frequency_cm-1": 82, "symmetry": "B1g", "allowed_in": "Raman", "gruneisen_parameter": 2.9, "slope_cm-1_per_GPa": 14.4, "kinetic_energy_and_motion": "S 91%; shifts SCN groups"}, {"frequency_cm-1": 92, "symmetry": "B1u", "allowed_in": "infrared", "gruneisen_parameter": 2.4, "slope_cm-1_per_GPa": 13.9, "kinetic_energy_and_motion": "N 34%, S 19%, Sn 17%; shifts SCN groups"}, {"frequency_cm-1": 97, "symmetry": "B3g", "allowed_in": "Raman", "gruneisen_parameter": 2.9, "slope_cm-1_per_GPa": 17.1, "kinetic_energy_and_motion": "S 94%; shifts SCN groups"}, {"frequency_cm-1": 99, "symmetry": "B3u", "allowed_in": "infrared", "gruneisen_parameter": 1.8, "slope_cm-1_per_GPa": 11.2, "kinetic_energy_and_motion": "N 49%, Sn 18%, F 16%"}, {"frequency_cm-1": 102, "symmetry": "B1u", "allowed_in": "infrared", "gruneisen_parameter": 2.3, "slope_cm-1_per_GPa": 14.5, "kinetic_energy_and_motion": "S 59%, N 24%; turns SCN groups"}, {"frequency_cm-1": 105, "symmetry": "Au", "allowed_in": "neither Raman nor infrared", "gruneisen_parameter": 1.7, "slope_cm-1_per_GPa": 11.2, "kinetic_energy_and_motion": "S 65%, F 20%; turns SCN groups"}, {"frequency_cm-1": 107, "symmetry": "B3u", "allowed_in": "infrared", "gruneisen_parameter": 2.1, "slope_cm-1_per_GPa": 14.1, "kinetic_energy_and_motion": "S 77%; turns SCN groups"}, {"frequency_cm-1": 108, "symmetry": "Ag", "allowed_in": "Raman", "gruneisen_parameter": 1.1, "slope_cm-1_per_GPa": 7.5, "kinetic_energy_and_motion": "N 45%, C 18%, Sn 18%; shifts SCN groups"}, {"frequency_cm-1": 110, "symmetry": "B2g", "allowed_in": "Raman", "gruneisen_parameter": 1.1, "slope_cm-1_per_GPa": 7.8, "kinetic_energy_and_motion": "N 35%, S 31%, Sn 29%; turns SCN groups"}, {"frequency_cm-1": 110, "symmetry": "B2u", "allowed_in": "infrared", "gruneisen_parameter": 1.4, "slope_cm-1_per_GPa": 9.7, "kinetic_energy_and_motion": "S 47%, N 30%, F 23%; turns SCN groups"}, {"frequency_cm-1": 119, "symmetry": "Ag", "allowed_in": "Raman", "gruneisen_parameter": 1.5, "slope_cm-1_per_GPa": 10.9, "kinetic_energy_and_motion": "S 69%, Sn 19%; turns SCN groups"}, {"frequency_cm-1": 123, "symmetry": "B2g", "allowed_in": "Raman", "gruneisen_parameter": 2.6, "slope_cm-1_per_GPa": 19.6, "kinetic_energy_and_motion": "S 64%, C 16%, N 16%; shifts SCN groups"}, {"frequency_cm-1": 131, "symmetry": "B3g", "allowed_in": "Raman", "gruneisen_parameter": 0.7, "slope_cm-1_per_GPa": 5.3, "kinetic_energy_and_motion": "N 76%, C 19%; turns SCN groups"}, {"frequency_cm-1": 134, "symmetry": "B1g", "allowed_in": "Raman", "gruneisen_parameter": 0.8, "slope_cm-1_per_GPa": 6.7, "kinetic_energy_and_motion": "N 77%, C 17%; turns SCN groups"}, {"frequency_cm-1": 154, "symmetry": "Ag", "allowed_in": "Raman", "gruneisen_parameter": -0.3, "slope_cm-1_per_GPa": -2.9, "kinetic_energy_and_motion": "F 61%, Sn 26%"}, {"frequency_cm-1": 158, "symmetry": "B2g", "allowed_in": "Raman", "gruneisen_parameter": 0.3, "slope_cm-1_per_GPa": 3.4, "kinetic_energy_and_motion": "F 81%"}, {"frequency_cm-1": 164, "symmetry": "Au", "allowed_in": "neither Raman nor infrared", "gruneisen_parameter": 1.4, "slope_cm-1_per_GPa": 13.9, "kinetic_energy_and_motion": "F 47%, N 42%; stretches Sn–F"}, {"frequency_cm-1": 165, "symmetry": "B2u", "allowed_in": "infrared", "gruneisen_parameter": 1.4, "slope_cm-1_per_GPa": 14.1, "kinetic_energy_and_motion": "F 48%, N 39%; stretches Sn–F"}, {"frequency_cm-1": 168, "symmetry": "B2g", "allowed_in": "Raman", "gruneisen_parameter": 0.4, "slope_cm-1_per_GPa": 4.2, "kinetic_energy_and_motion": "Sn 64%"}, {"frequency_cm-1": 170, "symmetry": "Ag", "allowed_in": "Raman", "gruneisen_parameter": 0.73, "slope_cm-1_per_GPa": 7.7, "kinetic_energy_and_motion": "Sn 45%, F 34%"}, {"frequency_cm-1": 183, "symmetry": "B3u", "allowed_in": "infrared", "gruneisen_parameter": -0.24, "slope_cm-1_per_GPa": -2.7, "kinetic_energy_and_motion": "F 37%, S 34%"}, {"frequency_cm-1": 186, "symmetry": "B1u", "allowed_in": "infrared", "gruneisen_parameter": 0.06, "slope_cm-1_per_GPa": 0.6, "kinetic_energy_and_motion": "S 40%, F 23%; shifts SCN groups"}, {"frequency_cm-1": 215, "symmetry": "Ag", "allowed_in": "Raman", "gruneisen_parameter": 0.24, "slope_cm-1_per_GPa": 3.1, "kinetic_energy_and_motion": "S 37%, Sn 28%, N 24%; shifts SCN groups"}, {"frequency_cm-1": 217, "symmetry": "B1u", "allowed_in": "infrared", "gruneisen_parameter": -0.18, "slope_cm-1_per_GPa": -2.5, "kinetic_energy_and_motion": "F 57%, Sn 20%"}, {"frequency_cm-1": 220, "symmetry": "B2g", "allowed_in": "Raman", "gruneisen_parameter": -0.27, "slope_cm-1_per_GPa": -3.7, "kinetic_energy_and_motion": "S 37%, Sn 35%; shifts SCN groups"}, {"frequency_cm-1": 235, "symmetry": "B3u", "allowed_in": "infrared", "gruneisen_parameter": 0.1, "slope_cm-1_per_GPa": 1.5, "kinetic_energy_and_motion": "F 59%, Sn 16%"}, {"frequency_cm-1": 306, "symmetry": "B1u", "allowed_in": "infrared", "gruneisen_parameter": -0.01, "slope_cm-1_per_GPa": -0.1, "kinetic_energy_and_motion": "F 75%; stretches Sn–F"}, {"frequency_cm-1": 311, "symmetry": "Ag", "allowed_in": "Raman", "gruneisen_parameter": 0.33, "slope_cm-1_per_GPa": 6.4, "kinetic_energy_and_motion": "F 99%; stretches Sn–F"}, {"frequency_cm-1": 312, "symmetry": "B2g", "allowed_in": "Raman", "gruneisen_parameter": 0.35, "slope_cm-1_per_GPa": 6.7, "kinetic_energy_and_motion": "F 98%; stretches Sn–F"}, {"frequency_cm-1": 332, "symmetry": "B1g", "allowed_in": "Raman", "gruneisen_parameter": 0.63, "slope_cm-1_per_GPa": 12.9, "kinetic_energy_and_motion": "F 98%; stretches Sn–F"}, {"frequency_cm-1": 332, "symmetry": "B3g", "allowed_in": "Raman", "gruneisen_parameter": 0.62, "slope_cm-1_per_GPa": 12.7, "kinetic_energy_and_motion": "F 99%; stretches Sn–F"}, {"frequency_cm-1": 344, "symmetry": "B3u", "allowed_in": "infrared", "gruneisen_parameter": 0.08, "slope_cm-1_per_GPa": 1.8, "kinetic_energy_and_motion": "F 61%, Sn 19%; stretches Sn–F"}, {"frequency_cm-1": 453, "symmetry": "B2u", "allowed_in": "infrared", "gruneisen_parameter": -0.16, "slope_cm-1_per_GPa": -4.3, "kinetic_energy_and_motion": "C 75%, N 19%; bends SCN groups"}, {"frequency_cm-1": 455, "symmetry": "Au", "allowed_in": "neither Raman nor infrared", "gruneisen_parameter": -0.13, "slope_cm-1_per_GPa": -3.7, "kinetic_energy_and_motion": "C 74%, N 20%; bends SCN groups"}, {"frequency_cm-1": 458, "symmetry": "B1g", "allowed_in": "Raman", "gruneisen_parameter": -0.12, "slope_cm-1_per_GPa": -3.5, "kinetic_energy_and_motion": "C 75%, N 19%; bends SCN groups"}, {"frequency_cm-1": 460, "symmetry": "B3g", "allowed_in": "Raman", "gruneisen_parameter": -0.1, "slope_cm-1_per_GPa": -2.8, "kinetic_energy_and_motion": "C 74%, N 20%; bends SCN groups"}, {"frequency_cm-1": 467, "symmetry": "B1u", "allowed_in": "infrared", "gruneisen_parameter": -0.1, "slope_cm-1_per_GPa": -2.8, "kinetic_energy_and_motion": "C 73%, N 21%; bends SCN groups"}, {"frequency_cm-1": 470, "symmetry": "B3u", "allowed_in": "infrared", "gruneisen_parameter": 0.0, "slope_cm-1_per_GPa": 0.1, "kinetic_energy_and_motion": "C 71%, N 20%; bends SCN groups"}, {"frequency_cm-1": 471, "symmetry": "B2g", "allowed_in": "Raman", "gruneisen_parameter": -0.06, "slope_cm-1_per_GPa": -1.8, "kinetic_energy_and_motion": "C 74%, N 20%; bends SCN groups"}, {"frequency_cm-1": 471, "symmetry": "Ag", "allowed_in": "Raman", "gruneisen_parameter": -0.01, "slope_cm-1_per_GPa": -0.2, "kinetic_energy_and_motion": "C 76%, N 18%; bends SCN groups"}, {"frequency_cm-1": 856, "symmetry": "B3u", "allowed_in": "infrared", "gruneisen_parameter": -0.09, "slope_cm-1_per_GPa": -4.8, "kinetic_energy_and_motion": "N 41%, S 37%, C 22%; stretches C–S"}, {"frequency_cm-1": 857, "symmetry": "B1u", "allowed_in": "infrared", "gruneisen_parameter": -0.1, "slope_cm-1_per_GPa": -5.4, "kinetic_energy_and_motion": "N 41%, S 36%, C 22%; stretches C–S"}, {"frequency_cm-1": 858, "symmetry": "B2g", "allowed_in": "Raman", "gruneisen_parameter": -0.1, "slope_cm-1_per_GPa": -5.5, "kinetic_energy_and_motion": "N 41%, S 37%, C 22%; stretches C–S"}, {"frequency_cm-1": 863, "symmetry": "Ag", "allowed_in": "Raman", "gruneisen_parameter": -0.07, "slope_cm-1_per_GPa": -3.6, "kinetic_energy_and_motion": "N 41%, S 36%, C 22%; stretches C–S"}, {"frequency_cm-1": 2110, "symmetry": "Ag", "allowed_in": "Raman", "gruneisen_parameter": 0.07, "slope_cm-1_per_GPa": 8.6, "kinetic_energy_and_motion": "C 60%, N 39%; stretches C–N"}, {"frequency_cm-1": 2119, "symmetry": "B1u", "allowed_in": "infrared", "gruneisen_parameter": 0.04, "slope_cm-1_per_GPa": 5.2, "kinetic_energy_and_motion": "C 60%, N 39%; stretches C–N"}, {"frequency_cm-1": 2121, "symmetry": "B2g", "allowed_in": "Raman", "gruneisen_parameter": 0.05, "slope_cm-1_per_GPa": 7.2, "kinetic_energy_and_motion": "C 60%, N 40%; stretches C–N"}, {"frequency_cm-1": 2147, "symmetry": "B3u", "allowed_in": "infrared", "gruneisen_parameter": 0.05, "slope_cm-1_per_GPa": 6.5, "kinetic_energy_and_motion": "C 60%, N 40%; stretches C–N"}], "bulk_modulus_GPa": 16, "percent_change_of_axes_for_1_percent_of_volume": {"a": 0.02, "b": 0.19, "c": 0.79}}, "ground_state": {"method": "r²SCAN+rVV10", "program": "dft", "energy_above_hull_meV_per_atom": 247, "magnetic_order": "none"}, "notes_on_the_results": {"notes": ["A separate calculation of its harmonic spectrum, by frozen waves, found no imaginary mode at its own wavevectors."]}, "run_times": {"this_property": ["r²SCAN+rVV10 relaxation in a fixed cell, 6 runs (20 atoms, 120 k-points): from 11 s (1 step) to 24 s (6 steps) on 16 vCPUs (AMD EPYC), summing to 1.8 min.", "r²SCAN+rVV10 finite-difference Γ-point phonons with their ground state, 2 runs (20 atoms, 30 k-points): 74 to 94 s each on 16 vCPUs (Intel Xeon).", "r²SCAN+rVV10 finite-difference Γ-point phonons with their ground state (20 atoms, 30 k-points): 99 s on 16 vCPUs (AMD EPYC).", "Together these used 1.7 vCPU-hours."]}}